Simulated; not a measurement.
{"formula": "ZnGa2Se4", "space_group": "P-42m", "property": "point defect", "of": {"defect": "Zn on Ga's site"}, "method": {"name": "HSE06 supercell at one k-point, with the atoms held where r²SCAN left them after a search in PBEsol, and corrected for its size", "program": "VASP 6.6.1, with our DFT code for the band gap and the permittivities, and pydefect 0.10.1 for the correction", "known_error": "This sort of defect wasn't checked systematically, but donors' levels deeper than 0.1 eV were 0.3 eV from measured ones on average, and anion vacancies' 0.5 eV; it binds localised holes less deeply than our study in r²SCAN, by up to 2 eV in the widest gaps."}, "notes": ["Charges from +1 to −1 were calculated, in a supercell of 56 atoms whose images lie 11.3 Å apart. There, at one mean-value k-point, away from Γ, VASP relaxed eight defect structures with PBEsol, and then, with r²SCAN, the best at each charge that the defect held. A relaxation stops, often at its first step in the second functional, once it is predicted to gain under 4 meV more in the first or 8 meV in the second, and that gain is counted. One that runs out of steps may have up to 50 meV left. The size correction (after Kumagai and Oba) uses a static permittivity of 9.9 to 10.2 by axis.", "Only the nearest neighbours are listed, so longer bonds may be left out.", "The remaining notes are on the crystal's structure and ground state.", "The gap in r²SCAN is typically 20 to 30% too narrow, by our tests."], "caution": "The crystal's structure or ground state is in some doubt; see the notes after the results.", "values": {"host_band_gap_eV": 2.17, "stable_charges": [0, -1], "further_charges_may_be_stable": true, "transition_levels": [{"charges": "0/-1", "above_valence_band_eV": 0.33, "below_conduction_band_eV": 1.85}]}, "structure": {"cell": {"a": 5.463, "c": 5.635}, "sites": [["Zn", "1a", 0, 0, 0], ["Ga", "2f", 0.5, 0, 0.5], ["Se", "4n", 0.2659, 0.2659, 0.2394]], "relaxed_in": "r²SCAN", "starting_structure": "a calculated one from the Alexandria database"}, "ground_state": {"method": "r²SCAN", "program": "our DFT code", "energy_above_hull_meV_per_atom": 9, "magnetic_order": "none"}, "notes_on_the_results": {"notes": ["VASP then ran HSE06 on two of the defect's structures and on the perfect cell, with the atoms held. Those are the states that were stable in r²SCAN or might become so, and the hybrid hasn't tested any other charge. The valence-band top is the perfect cell's highest level, moved by r²SCAN's step from its k-point to the true top, and the gap of 2.2 eV is HSE06's by our DFT code.", "As the Fermi level rises through the gap, the defect's charge goes from 0 to −1. (0/−1) lies 0.33 eV above the valence-band top and 1.85 eV below the conduction-band bottom. No positive state was found to be stable in the gap (but no starting structure put a second hole into the first one's distortion).", "Counting from the valence-band top, the study from r²SCAN's energies, in the same gap, has (0/−1) at 0.53 eV. That study's energy at a charge of 0 isn't plain r²SCAN's, whose self-interaction tends to spread a carrier. The trapped hole's energy is taken from its orbital, as calculated in the same structure without that carrier.", "At a charge of −1, it has 4 Se at 2.45 Å, where Ga had 4 Se at 2.43 Å. At a charge of 0, with one unpaired electron and 46% of the atoms' spin on one Se, it has 4 Se at 2.43 to 2.52 Å, where Ga had 4 Se at 2.43 Å.", "With self-interaction taken out, the study in r²SCAN traps a hole 0.53 eV from the valence-band top, at a charge of 0. Methods can differ by half an eV or more on such a carrier, even on one structure.", "The remaining notes are on the crystal's structure and ground state.", "The crystal lies 9 meV per atom above another structure of this formula, one from the Materials Project in space group I-4."]}, "run_times": {"this_property": ["Our DFT code, r²SCAN single point (7 atoms, 54 k-points): 7 s on 4 vCPUs (Intel Xeon).", "Our DFT code, HSE06 single point with band energies, 2 runs (7 atoms, 54 k-points, bands at 1 k-point): 20 to 42 s each on 16 vCPUs.", "Our DFT code, r²SCAN single point with band energies (7 atoms, 108 k-points, bands at 4 k-points): 8 s on 4 vCPUs (Intel Xeon).", "Our DFT code, r²SCAN DFPT Γ-point phonons, permittivity and Born charges with their ground state (7 atoms, 5×5×5 k-mesh, further k-points of its own for the field's response): 29 s on 16 vCPUs (AMD EPYC).", "pydefect, finite-size charge corrections, 12 runs: 2 to 4 s each on 4 vCPUs, summing to 30 s.", "Its runs, timed or not, include those on the perfect crystal, and the semilocal search for the defect's structures."]}}